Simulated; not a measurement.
{"formula": "W2N3", "space_group": "P6_3/mmc", "property": "electron–phonon coupling and superconductivity", "method": {"name": "An attempt at harmonic phonons and their coupling to the electrons by linear response in PBEsol, with spin–orbit coupling", "program": "dft", "known_error": "In our tests on 11 heavy superconductors it gave 0.4 to 3.4 times the measured transition temperatures, and typically 0.8 times."}, "notes": ["The second relaxation and the linear response have no dispersion forces.", "The second relaxation has no spin–orbit coupling.", "It's in PBEsol since we don't run r²SCAN's linear response with spin–orbit coupling.", "The remaining notes are on the crystal's structure and ground state.", "A real form can lie above another if it is made at high pressure or temperature. DFT can also misrank two forms, as r²SCAN puts rutile above anatase, and hcp Co above bcc."], "structure": {"cell": {"a": 2.889, "c": 15.406}, "sites": [["W", "4f", "1/3", "2/3", 0.6553], ["N", "2c", "1/3", "2/3", 0.25], ["N", "4f", "1/3", "2/3", 0.0833]], "relaxed_in": "r²SCAN+rVV10", "starting_structure": "a calculated one from the Materials Project"}, "values": {"electron_phonon_coupling_lambda": null, "superconducting_temperature_K": null}, "ground_state": {"method": "r²SCAN+rVV10", "program": "dft", "energy_above_hull_meV_per_atom": 380, "magnetic_order": "none"}, "notes_on_the_results": {"notes": ["No value is given. In PBEsol it has an imaginary harmonic phonon, of 0.9i meV at Γ, which is small enough to be an error of the meshes or the functional. Over the two modes of that frequency, N has 60% of the atoms' mean square displacement and W 40%. That displacement is 100% in the plane of a and b. N moves almost rigidly with its nearest neighbours (W). There were 2 runs, in which the phonons' mesh, the k-points and the Fermi surface's mesh stood for supercells of the following widths. At 12, 35 and 92 Å, a calculated phonon was imaginary, at 0.9i meV. At 12, 46 and 92 Å, the same happened. For the linear response, the crystal was first relaxed again in PBEsol, where its volume is 2.7% larger and its cell's proportions change by 3%.", "The remaining notes are on the crystal's structure and ground state.", "The crystal lies 380 meV per atom above another structure of this formula, one from the Materials Project in space group Cm."]}, "run_times": {"this_property": ["PBEsol single point (10 atoms, 128 k-points): 6 s on 4 vCPUs (AMD EPYC).", "PBEsol relaxation (10 atoms, 507 k-points, 10 steps): 19 s on 4 vCPUs (AMD EPYC).", "PBEsol relaxation (10 atoms, 1,156 k-points, 3 steps): 8 s on 16 vCPUs (AMD EPYC).", "PBEsol+SOC DFPT electron–phonon coupling with its ground state, Boltzmann resistivity and Eliashberg equations, completed despite an imaginary phonon, 2 runs (10 atoms, 16-point q-mesh, 8,192-point fine k- and q-mesh): 56 min (432 k-points) and 62 min (1,024 k-points) on 60 vCPUs (Intel Xeon).", "Together these used 119 vCPU-hours."]}}